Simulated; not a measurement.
{"formula": "Ag2Pt2O7", "space_group": "Fd-3m", "property": "band gap", "method": {"name": "HSE06, without phonons or spin–orbit coupling", "program": "dft", "known_error": "In our tests HSE06 left no gap in two magnets that are measured to have one of about 1 eV or more."}, "notes": ["The calculation keeps the crystal's symmetry, so it could miss a gap that needs orbitals or charges to order, or atoms to pair.", "Spin–orbit coupling, which is left out, can open a gap in a partly filled 4d or 5d shell.", "The remaining notes are on the crystal's structure and ground state.", "Without a U, r²SCAN can turn an insulating oxide or halide with moments into a metal.", "r²SCAN can give a metal moments that are too large, or that the real one lacks, and can choose the wrong order."], "structure": {"origin_choice": 2, "cell": {"a": 10.053}, "sites": [["Ag", "16c", 0, 0, 0], ["Pt", "16d", 0.5, 0.5, 0.5], ["O", "8a", 0.125, 0.125, 0.125], ["O", "48f", 0.4179, 0.125, 0.125]], "relaxed_in": "r²SCAN", "starting_structure": "a calculated one from the Alexandria database"}, "values": {"band_gap_eV": 0.0, "sizes_of_the_largest_moments_within_atomic_spheres_μB": {"O": 0.25, "Pt": 0.2, "Ag": 0.11}}, "ground_state": {"method": "r²SCAN", "program": "dft", "energy_above_hull_meV_per_atom": 12, "band_gap_eV": 0.0, "band_gap_with_spin_orbit_eV": 0.0, "magnetic_order": "ferromagnetic"}, "notes_on_the_results": {"notes": ["Neither spin has a gap at the Fermi level in HSE06."]}, "run_times": {"this_property": ["HSE06 single point with band energies (22 atoms, 4×4×4 k-mesh, bands at 2 k-points, spin-polarised): 75 s on 16 vCPUs (AMD EPYC).", "PBEsol+U single point (22 atoms, 2×2×2 k-mesh, spin-polarised): 8 s on 4 vCPUs (AMD EPYC).", "HSE06 single point (22 atoms, 4×4×4 k-mesh, spin-polarised): 71 s on 16 vCPUs (AMD EPYC).", "Together these used 39 vCPU-minutes."]}}